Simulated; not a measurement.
{"formula": "SrCu2O3", "space_group": "Cmmm", "property": "surface energy and band edges", "of": {"face": "(1 1 0)", "termination": "half a plane of O, with Cu at 0.61 Å, O at 1.22 Å and Sr at 1.86 Å beneath it as cut"}, "method": {"name": "r²SCAN on a slab", "program": "dft", "known_error": "Magnets with a gap are untested, and on ten faces of other crystals ionisation energies were on average 0.8 eV too low in r²SCAN and 0.4 eV off in HSE06, and up to 1.7 and 1.1 too low."}, "notes": ["The slab was started in the crystal's magnetic order, and no other was tried at the face.", "The band edges are the crystal's own, and leave out the face's states in the gap.", "The moments are sizes, for each element's outermost atoms, however deep those lie. Each is within a sphere whose radius is about 0.4 of its atom's shortest bond, so a change in that bond at the face changes the value by that alone.", "The cut leaves half of one plane on each side, and a face that ends in a whole plane can have very different values.", "The cut breaks 14.1 Cu–O (1.91 to 1.96 Å) and 9.4 Sr–O (2.63 Å) bonds per nm², for the two new faces together.", "The slab's atoms weren't shaken in DFT, so any distortion that orders the orbitals at the face may have been missed. In our tests with a U on six faces whose ions have a choice of orbitals, shaking lowered two surface energies, by 12 and 23%.", "The slab is bare and stoichiometric. A learned potential (PET-OMat) chose its cut and starting positions, from which r²SCAN relaxed it, with its middle held. A reconstruction may have been missed.", "The remaining notes are on the crystal's structure and ground state.", "The measured crystal that matches it was made under high pressure, and may be only metastable at normal pressure.", "r²SCAN can choose the wrong magnetic order, or give one to a crystal that really has none."], "caution": "Some of these results are doubtful; see the notes after them.", "structure": {"cell": {"a": 3.919, "b": 11.526, "c": 3.505}, "sites": [["Sr", "2a", 0, 0, 0], ["Cu", "4j", 0, 0.3347, 0.5], ["O", "2c", 0.5, 0, 0.5], ["O", "4j", 0, 0.1703, 0.5]], "relaxed_in": "r²SCAN", "starting_structure": "a calculated one from the Materials Project", "slab": {"atoms": 120, "thickness_A": 18.6, "surface_cell": {"a": 7.01, "b": 12.67, "gamma": 106.1}}}, "values": {"surface_energy_J_per_m2": 1.17, "ionisation_energy_eV": 5.62, "electron_affinity_eV": 4.52, "gap_at_face_eV": 0.68, "empty_surface_states_below_conduction_bottom_eV": 0.42, "tensile_surface_stress_averaged_over_directions_N_per_m": 0.0, "outer_atoms_move_out_from_slab_middle_A": {"O": -0.09}, "moment_within_spheres_of_topmost_atoms_μB": {"Cu": 0.36}, "their_moment_within_spheres_in_the_crystal_μB": {"Cu": 0.51}}, "ground_state": {"method": "r²SCAN", "program": "dft", "energy_above_hull_meV_per_atom": 8, "magnetic_order": "antiferromagnetic"}, "notes_on_the_results": {"notes": ["Relaxing forms new Cu–O bonds of 1.82 Å in place of severed ones.", "It moves O atoms by up to 1.9 Å, so the values are of a face that has rearranged, and may no longer end as it was cut.", "A calculation of the band edges in HSE06 failed.", "Another cut of this face gives 1.28 J/m².", "The remaining notes are on the crystal's structure and ground state.", "The crystal's relaxation began in space group Pmmn with 12 atoms in the primitive cell, and ended within 0.03 Å of the higher symmetry of space group Cmmm.", "Without a U, the gap in r²SCAN of a compound with moments on an open d shell can be several times too narrow."]}, "run_times": {"this_property": ["The learned potential PET-OMat, first guess at the structure, which DFT may not use (24 atoms): 8 s on 4 vCPUs (Intel Xeon).", "The learned potential PET-OMat, screening and relaxations of candidate slabs, 4 runs: from 69 s (at most 96 atoms, 1 face) to 4.9 min (at most 181 atoms, 6 faces) on 16 vCPUs, summing to 11 min.", "r²SCAN relaxation in a fixed cell, 8 runs (spin-polarised, cell with vacuum): from 13 min (72 atoms, 6 k-points, 6 steps) to 3.0 h (120 atoms, 8 k-points, 5 steps) on 16 vCPUs, summing to 6.9 h.", "r²SCAN single point, 2 runs (12 k-points, spin-polarised, cell with vacuum): 11 min (120 atoms) and 1.9 h (168 atoms) on 32 vCPUs (AMD EPYC).", "r²SCAN single point, 13 runs (spin-polarised): from 13 s (24 atoms, 42 k-points) to 97 min (120 atoms, 12 k-points, cell with vacuum) on 16 vCPUs, summing to 3.4 h.", "r²SCAN single point with band energies (168 atoms, 12 k-points, bands at 14 k-points, spin-polarised, cell with vacuum): 1.9 h on 32 vCPUs (AMD EPYC).", "r²SCAN single point with band energies (24 atoms, 24 k-points, bands at 1 k-point, spin-polarised): 47 s on 4 vCPUs (Intel Xeon).", "r²SCAN single point with band energies, 3 runs (120 atoms, bands at 17 k-points, spin-polarised, cell with vacuum): from 21 min (6 k-points) to 2.2 h (12 k-points) on 16 vCPUs (AMD EPYC), summing to 3.6 h.", "HSE06 single point with band energies (24 atoms, 24 k-points, bands at 7 k-points, spin-polarised): 7.0 min on 16 vCPUs (AMD EPYC).", "HSE06 single point, out of memory (120 atoms, 4 k-points, spin-polarised, cell with vacuum): 83 s on 16 vCPUs (AMD EPYC).", "HSE06 single point (72 atoms, 4 k-points, spin-polarised, cell with vacuum): 80 min on 32 vCPUs (AMD EPYC).", "HSE06 single point, unfinished, 2 runs (72 atoms, 6 k-points, spin-polarised, cell with vacuum): 6.3 h each on 32 vCPUs (AMD EPYC).", "Together these used 799 vCPU-hours.", "These runs were for 4 cuts of its faces together."]}}